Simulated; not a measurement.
{"step": "N2H4* → 2 NH2*", "covered_by": "cymene*, 1 in the cell, or 0.6 a nm²", "abbreviations": {"cymene": "p-cymene, C10H14"}, "face": "Ru(10-15)", "about": "Part of a network of reactions for the thermal atomic layer deposition of Ru on itself. The slab was cut from the crystal at rev-vdW-DF2's lattice (a = 2.711, c = 4.276 Å), and is 7.2 Å thick, with its lowest 50% of atoms held. It has narrow (0001) terraces, between steps of both close-packed sorts. In rev-vdW-DF2's tests of this slab with Cl, CO and an adatom, a finer k-mesh than the energies' moved an energy of adsorption by up to 0.01 eV (0.6%), a wider cell (where the site was the same) by 0.01 eV (0.6%), and more held layers by 0.13 eV (7.0%), where the percentages are of those energies' mean size.", "method": "Plane-wave PAW DFT in our DFT code. rev-vdW-DF2 made the structures and vibrations, from starts that learned potentials proposed, and r²SCAN+rVV10, optB88-vdW and RPBE are single points on those structures. optB88-vdW is close kin to rev-vdW-DF2, so their agreement shows little. RPBE has no dispersion, so it binds large fragments too weakly, to the slab and to each other. A star marks what is adsorbed. Energies are electronic, with no zero-point energy unless they say so. PET-MAD ran with D3 dispersion. The slab is Ru100, with its lowest 50 atoms held, in a cell of 1.69 nm² by 25 Å, with a dipole correction. Its k-mesh is 2×2 shifted for structures and 2×2 shifted for energies, which are extrapolated from a Gaussian smearing of 0.2 eV. Each energy had a search for lower electronic states. rev-vdW-DF2's also tested for a magnet, and the other methods have spin only where it found one. In a bond or a structure the slab's atoms are marked (s) and the layer's (l), and z is from the slab's highest atom under the layer alone. Atoms count as bonded within 1.22 times the sum of their covalent radii plus 0.1 Å, and hollows of different stacking aren't told apart. Wavenumbers are with the slab held still, so by the reduced mass the stretch of a bond to one of its atoms is too low, by up to about half where that atom is much the lighter. The layer is held still too, so the stretch of a heavy atom's bond to one of its light atoms can be several times too low. The layer's copies are spectators, and whatever the equation names is added to them. Every structure has that same count, which stay whole on the slab but are arranged anew, and its energy is taken against the layer alone, as its own search arranged it, which needn't be the lowest way. What is added can squeeze the spectators into the rest of a small cell, which can cost more than on a wide face at this coverage. Only a metal atom that is added, bare or in a complex, may bond to spectators, and not if one of its ligands is their like. Any other bond to one counts as another species, and so as another step. Whether such a layer would form, or last at a process's temperature, isn't tested here. Each reactant and product is at its lowest found, in a cell of its own with the whole layer.", "the_layer_alone_in_rev-vdW-DF2": {"copies_by_their_bonds": {"C to 1 Ru (×5); H to 1 Ru": 1}}, "search": "The learned potential PET-MAD began 18 scans and 40 guesses with the bonds half made, tried tops in 112 further arrangements of the spectators, and refined the lowest. DFT tried 3 of its lowest paths, and a lower one may exist. Moves between sites, of the spectators too, are taken to be faster than the step.", "known_errors": ["Against 15 barriers of small molecules on Ru, Rh, Ir and NiAl, derived from measurements (three are those of functionals that match molecular beams, one of them RPBE), the mean absolute error was 0.41 eV (46% of the mean size) in rev-vdW-DF2, 0.50 (55%) in r²SCAN+rVV10, 0.35 (39%) in optB88-vdW and 0.16 (18%) in RPBE. On average rev-vdW-DF2 put the 7 from the gas 0.56 eV (77%) too low, the 5 splittings on the surface 0.29 eV (31%) too low and the 3 recombinations 0.28 eV (22%) too high. In rev-vdW-DF2, 29 differences between them of over 0.2 eV (0.87 on average) were 58% off, and 86% had the right sign. So rev-vdW-DF2 missed our pass mark (0.2 eV and 25%, with differences under 50% off and 85% right in sign). RPBE met it. Trends between faces are barely tested. No measured case had a halogen, a precursor or a large ligand, or was on Mo or a silicide.", "That check is of clean faces. Among spectators only two values were checked, water's binding among O on Ru and CO's barrier to burning among O on Rh (with 0.44 of a layer, against the measured 0.5), and the mean absolute error was 0.18 eV (20% of the mean size) in rev-vdW-DF2, 0.33 (37%) in r²SCAN+rVV10, 0.18 (21%) in optB88-vdW and 0.27 (30%) in RPBE. These are too few for a pass.", "A lower arrangement may exist. A fragment that is no step's reactant has seldom had such a start.", "Of 161 random states and tops on covered faces, a search twice as long from another seed found one lower by over 0.1 eV for 29 (18%), by 1.12 eV at most, and only a higher one for 25. It found one for 1 of the 2 that had none.", "In 14 random cases with no spin in the narrower cells, VASP's r²SCAN+rVV10 gave the saddles' heights over their two ends within 0.008 eV of this program's on average (1.0% of their mean size), and 0.04 eV at worst."], "outcome": "The top is a saddle that was converged on DFT's forces, with a negative curvature along its mode. DFT relaxations from its two sides gave the structures before and after it. Those could stop at 0.05 eV/Å, so either may be a shelf and no true minimum.", "top_above_the_reactants_eV": {"covered": {"rev-vdW-DF2": 0.49, "r²SCAN+rVV10": 0.57, "optB88-vdW": 0.41, "RPBE": 0.42, "range": "0.16 eV, 34% of their mean size (0.16 eV without RPBE)"}, "clean": {"rev-vdW-DF2": 0.3, "r²SCAN+rVV10": 0.39, "optB88-vdW": 0.26, "RPBE": 0.27}}, "top_above_the_free_molecule_eV": {"covered": {"rev-vdW-DF2": -1.42, "r²SCAN+rVV10": -1.48, "optB88-vdW": -1.47, "RPBE": -0.53, "range": "0.95 eV, 78% of their mean size (0.06 eV without RPBE)", "signs": "agree"}, "clean": {"rev-vdW-DF2": -1.74, "r²SCAN+rVV10": -1.85, "optB88-vdW": -1.74, "RPBE": -0.92}}, "top_above_the_products_eV": {"covered": {"rev-vdW-DF2": 2.96, "r²SCAN+rVV10": 3.24, "optB88-vdW": 2.91, "RPBE": 2.92, "range": "0.33 eV, 11% of their mean size (0.33 eV without RPBE)"}, "clean": {"rev-vdW-DF2": 2.72, "r²SCAN+rVV10": 2.93, "optB88-vdW": 2.72, "RPBE": 2.76}}, "reaction_energy_eV": {"covered": {"rev-vdW-DF2": -2.47, "r²SCAN+rVV10": -2.67, "optB88-vdW": -2.5, "RPBE": -2.5, "range": "0.20 eV, 8% of their mean size (0.20 eV without RPBE)", "signs": "agree"}, "clean": {"rev-vdW-DF2": -2.42, "r²SCAN+rVV10": -2.54, "optB88-vdW": -2.46, "RPBE": -2.49}}, "rise_of_the_top_from_the_clean_face_eV": {"rev-vdW-DF2": 0.32, "r²SCAN+rVV10": 0.37, "optB88-vdW": 0.27, "RPBE": 0.39, "range": "0.12 eV, 36% of their mean size (0.10 eV without RPBE)", "signs": "agree"}, "rates": {"about": "By transition-state theory, at kT/h over the highest in free energy of the top and the two sides, with no tunnelling, diffusion or count of equivalent paths. Where two fragments meet, a constant is per site, and is to be multiplied by both coverages. The adsorbate's atoms vibrate harmonically on a rigid slab, with imaginary modes and those under 50 cm⁻¹ raised to that, which understates the entropy of what is loosely bound. They leave out the layer's own vibrations and the entropy of its arrangements.", "°C": [200, 300, 400], "forward": {"rev-vdW-DF2_zero_point_change_to_the_top_eV": -0.1, "rev-vdW-DF2_prefactor_over_the_top_at_300_°C_per_s": "1.3e+13", "log10_rate_constant_per_s": {"rev-vdW-DF2": [8.9, 9.7, 10.3], "r²SCAN+rVV10": [8.1, 9.1, 9.7], "optB88-vdW": [9.8, 10.4, 10.9], "RPBE": [9.6, 10.3, 10.8], "range": [1.7, 1.3, 1.2], "range_without_RPBE": [1.7, 1.3, 1.2]}}, "backward": {"rev-vdW-DF2_zero_point_change_to_the_top_eV": -0.01, "rev-vdW-DF2_prefactor_over_the_top_at_300_°C_per_s": "8.4e+12", "log10_rate_constant_per_s": {"rev-vdW-DF2": [-18.5, -13.0, -9.2], "r²SCAN+rVV10": [-21.4, -15.4, -11.2], "optB88-vdW": [-17.9, -12.5, -8.7], "RPBE": [-18.1, -12.6, -8.8], "range": [3.5, 2.9, 2.5], "range_without_RPBE": [3.5, 2.9, 2.5]}}, "from_the_gas": {"about": "Of an ideal gas that is trapped at every collision, and then either leaves or takes this step, on 15 sites a nm². It assumes a free way to where the path begins, which may be a ready hole in the layer, so the real chance may be orders of magnitude lower.", "collisions_per_site_and_s_at_10_Pa": [14000.0, 13000.0, 12000.0], "log10_chance_per_collision_if_the_way_in_is_free": {"rev-vdW-DF2": [0.0, 0.0, 0.0], "r²SCAN+rVV10": [0.0, 0.0, 0.0], "optB88-vdW": [0.0, 0.0, 0.0], "RPBE": [0.0, 0.0, -0.1], "range": [0.0, 0.0, 0.1], "range_without_RPBE": [0.0, 0.0, 0.0]}}}, "in_rev-vdW-DF2": {"apart": {"N2H4*": "N to 1 Ru (×2)", "NH2*": "N to 2 Ru"}, "along_the_path": {"before": {"eV_against_the_top_on_the_structures_mesh": -0.36, "parting_N1–N4_Å": 1.47, "bonded": "N to 1 Ru (×2)"}, "top": {"eV_against_the_top_on_the_structures_mesh": 0.0, "parting_N1–N4_Å": 1.83, "bonded": "N to 1 Ru (×2)"}, "after": {"eV_against_the_top_on_the_structures_mesh": -2.51, "parting_N1–N4_Å": 3.04, "bonded": "N to 2 Ru (×2)"}}, "at_the_top": {"bonds_to_the_slab_Å": {"N1–Ru(s)": [2.04], "N4–Ru(s)": [2.06]}, "own_bonds_Å": {"N1–H2": 1.03, "N1–H3": 1.03, "N1–N4": 1.83, "N4–H5": 1.03, "N4–H6": 1.03}, "bader_charge_e": -0.09, "bader_charges_e": {"N1": -0.8, "H2": 0.37, "H3": 0.39, "N4": -0.8, "H5": 0.36, "H6": 0.39}, "work_function_eV": {"the_layer_alone": 4.07, "with_it": 3.74}, "wavenumbers_cm-1": "495i 76 104 176 380 421 530 530 818 862 898 924 1418 1445 3243 3283 3378 3412", "to_the_nearest_spectators_Å": ["H5–H(l) 2.27"], "structure_Å": "N1 0.00 0.00 1.66; H2 0.31 0.39 2.56; H3 -1.00 -0.23 1.69; N4 0.79 -1.65 1.63; H5 1.19 -1.75 2.57; H6 -0.04 -2.26 1.53; Ru(s) 0.70 0.76 -0.10; Ru(s) 1.91 -1.57 -0.09; H(l) 2.04 -3.84 2.36"}}, "notes": ["Some of the clean face's values are from a cell of another width."], "doubts": ["The barrier to getting through the layer from the gas has no estimate here, and may be what limits this step."], "run_times": ["a search for a fragment's layers with the learned potential PET-MAD (220 atoms): 4,286 s on 16 vCPUs (AMD EPYC).", "anneals by molecular dynamics, and relaxations with a learned potential, and not DFT (124 atoms): 98 s on one shared H100.", "relaxations with a learned potential, and not DFT (124 atoms): 2 s on one shared H100.", "rev-vdW-DF2 relaxation of a slab in our DFT code, 6 runs (124 atoms): 366 to 1,745 s each on 16 vCPUs (AMD EPYC, Intel Xeon).", "rev-vdW-DF2 single point on a slab in our DFT code, with a search for lower electronic states, 3 runs (124 to 130 atoms): 75 to 1,983 s each on 16 vCPUs (AMD EPYC, Intel Xeon).", "a search for a fragment's poses with the learned potential PET-MAD (106 atoms): 258 s on 16 vCPUs (AMD EPYC).", "a search for a step's saddles with the learned potential PET-MAD, 2 runs (106 to 130 atoms): 1,205 to 3,336 s each on 16 vCPUs (AMD EPYC).", "a search for a fragment's poses among spectators with the learned potential PET-MAD (130 atoms): 521 s on 16 vCPUs (Intel Xeon).", "rev-vdW-DF2 search for a saddle and its ends in our DFT code, with the learned potential PET-MAD choosing the steps (130 atoms): 2,678 s on 16 vCPUs (AMD EPYC).", "r²SCAN+rVV10 single point on a slab in our DFT code, with a search for lower electronic states, 2 runs (124 to 130 atoms): 368 to 378 s each on 16 vCPUs (AMD EPYC, Intel Xeon).", "optB88-vdW single point on a slab in our DFT code, with a search for lower electronic states, 2 runs (124 to 130 atoms): 65 to 170 s each on 16 vCPUs (AMD EPYC, Intel Xeon).", "RPBE single point on a slab in our DFT code, with a search for lower electronic states, 2 runs (124 to 130 atoms): 93 to 129 s each on 16 vCPUs (AMD EPYC, Intel Xeon).", "rev-vdW-DF2 force constants of an adsorbate by finite differences in our DFT code (130 atoms): 2,090 s on 16 vCPUs (Intel Xeon)."]}